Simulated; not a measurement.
{"formula": "NbRuSb", "space_group": "F-43m", "property": "piezoelectric response", "method": {"name": "r²SCAN, from the Berry phases and stresses of strained cells, the Born charges and the vibrations at Γ, at 0 K", "program": "dft", "known_error": "In our tests of r²SCAN on three crystals like wurtzite, d₃₃ was 2 to 20% from the measured one, and a soft crystal's coefficients, or those whose electrons' and atoms' parts largely cancel, can be much further off."}, "notes": ["The coefficients are the independent ones of one domain, in Voigt's notation, with x along a and y in the plane of a and b. e is for a held strain, and d for a free crystal.", "The values leave out spin–orbit coupling."], "caution": "The crystal's structure or ground state is in some doubt; see the notes after the results.", "values": {"largest_longitudinal_e_C_per_m2": 1.7, "largest_longitudinal_d_pC_per_N": 11.8, "largest_shear_d_pC_per_N": 20.5, "size_of_hydrostatic_d_pC_per_N": 0.0, "largest_longitudinal_g_mV_m_per_N": 34.9, "largest_thickness_coupling_k2_percent": 3.3, "largest_shear_thickness_coupling_k2_percent": 8.9, "largest_clamped_film_e31f_C_per_m2": 1.82, "largest_harvesting_figure_GPa": 10.3, "e_C_per_m2": {"e14": -1.47}, "d_pC_per_N": {"d14": -20.5}, "elastic_constants_GPa": {"C11": 282, "C12": 132, "C44": 72.0}}, "structure": {"cell": {"a": 6.162}, "sites": [["Nb", "4a", 0, 0, 0], ["Ru", "4c", 0.25, 0.25, 0.25], ["Sb", "4b", 0.5, 0.5, 0.5]], "relaxed_in": "r²SCAN", "starting_structure": "a calculated one from the Materials Project"}, "ground_state": {"method": "r²SCAN", "program": "dft", "energy_above_hull_meV_per_atom": 0, "magnetic_order": "none"}, "notes_on_the_results": {"notes": ["The longitudinal e is largest in size along [111], at −1.70 C/m². Of that, −0.68 comes from the electrons with the atoms held, and −1.02 from the atoms' shifts, to which the vibration at 229 cm⁻¹ (68% Ru, 20% Sb and 12% Nb, by kinetic energy) gives −1.58.", "A plate's most nearly longitudinal thickness vibration has a coupling k² of up to 3.3%, with the plate's normal along [111]. Along it, the static permittivity with the cell held is 34.9, and the stiffness against stretching is 278 GPa. A shear thickness vibration's k² is up to 8.9%, with the normal along [110]. Its motion is along (x, y, z) = (0.00, 0.00, 1.00), with an e of 1.47 C/m² in size and a stiffness at zero field of 72.0 GPa. The static permittivity along that normal is 34.9.", "In a film that its substrate holds in the plane, the transverse coefficient e₃₁,f, which is the charge on its faces for a stretch in the plane, is up to 1.82 C/m² in size, with the film's normal along (x, y, z) = (0.46, 0.46, 0.76). With that normal, e₃₁,f is +1.82 C/m² for a stretch along (x, y, z) = (0.71, −0.71, 0.00), against +0.98 for one across that. Of the +1.82, +0.73 comes from the electrons with the atoms held, and +1.09 from the atoms' shifts, to which the vibration at 229 cm⁻¹ (68% Ru, 20% Sb and 12% Nb, by kinetic energy) gives +1.69. The harvesting figure e₃₁,f²/ε is up to 10.3 GPa, with the normal along (x, y, z) = (0.47, 0.47, 0.75), where the film's relative permittivity is 36.5.", "In size, the largest longitudinal d is 11.8 pC/N, along [111]. The largest voltage coefficient g of a plate with electrodes on its faces, which is d over the free crystal's permittivity, both along its normal, is 34.9 mV m/N, along [111]. The largest shear coefficient of any cut is 20.5 pC/N in size, with the field along [001], and the shear in the plane normal to the field. The crystal isn't polar, so an equal pressure on all sides gives no polarisation.", "The remaining notes are on the crystal's structure and ground state.", "Without spin–orbit coupling, a narrow gap in r²SCAN of a compound of Sb, Te, Hg or Tl can be too wide as well as too narrow."]}, "run_times": {"this_property": ["r²SCAN DFPT Γ-point phonons, permittivity and Born charges with their ground state (3 atoms, 6×6×6 k-mesh, 6×6×6 k-mesh for the density and further k-points of its own for the field's response): 14 s on 4 vCPUs (AMD EPYC).", "r²SCAN single point with Berry-phase polarisation, 3 runs (3 atoms, 8×8×8 k-mesh): 7 to 14 s each on 4 vCPUs (AMD EPYC), summing to 34 s.", "Together these used 3.2 vCPU-minutes."]}}